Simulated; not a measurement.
{"material": "amorphous Ti₈₈Bi₁₂ oxide", "nominal_atomic_percent": {"Bi": 4.08, "O": 65.99, "Ti": 29.93}, "how_its_cells_were_made": "The learned potential PET-MAD-S 1.6 cooled 6 melts of about 100 atoms (starting temperature 2900 to 3500 K) at 63 to 77 K/ps, with its pressure corrected to DFT's, to 45% of their starting temperature, and then to 300 K in a few ps. VASP, in r²SCAN+rVV10 without spin, then relaxed each glass's atoms and volume at 0 K. Springs kept the hot anions from pairing. So fast a quench leaves more disorder than a real glass has, and the composition may really crystallise or unmix.", "cell": "Number 6 of 6. One cell's values scatter about the glass's.", "atoms_in_the_cell": {"Bi": 4, "O": 66, "Ti": 30}, "structure": {"method": "A learned potential's quench, last relaxed in r²SCAN+rVV10 by our DFT code.", "cubic_cell_side_angstrom": 10.481, "positions_angstrom": {"Bi": [[3.42, 3.82, 7.27], [6.29, 5.2, 4.33], [7.76, 7.9, 1.92], [9.77, 4.32, 5.85]], "O": [[0.51, 7.24, 8.37], [3.87, 8.74, 5.25], [8.3, 8.29, 4.3], [10.16, 7.32, 2.88], [1.42, 6.57, 0.3], [6.31, 2.46, 7.55], [4.5, 5.84, 0.94], [5.18, 5.96, 7.62], [5.92, 8.61, 3.5], [6.08, 8.26, 0.64], [9.94, 9.78, 8.19], [4.34, 6.38, 4.08], [10.1, 1.06, 6.15], [2.24, 0.12, 4.37], [3.1, 0.7, 0.37], [2.19, 4.88, 2.3], [3.0, 5.76, 6.03], [4.97, 1.16, 4.43], [0.17, 8.52, 5.79], [0.78, 1.57, 2.01], [2.2, 10.46, 6.97], [5.44, 10.46, 6.6], [1.79, 9.36, 9.48], [8.64, 1.65, 2.78], [7.68, 8.81, 6.94], [1.02, 9.67, 1.82], [4.96, 10.3, 9.35], [8.93, 6.66, 6.27], [2.98, 2.13, 2.68], [1.23, 3.8, 7.42], [0.02, 2.88, 4.34], [5.71, 0.74, 1.16], [9.16, 1.25, 0.27], [3.6, 1.9, 8.7], [6.76, 5.7, 2.26], [5.14, 3.83, 2.97], [3.26, 5.78, 9.23], [6.0, 7.92, 8.6], [3.78, 8.02, 10.25], [6.51, 2.47, 10.11], [5.25, 3.5, 5.49], [9.92, 8.17, 0.48], [9.84, 4.83, 9.27], [8.13, 10.09, 1.69], [7.85, 2.81, 5.27], [2.51, 3.87, 4.4], [8.81, 5.94, 0.87], [7.57, 0.23, 8.84], [3.27, 7.95, 7.63], [0.7, 5.83, 4.84], [10.32, 3.98, 1.94], [7.48, 0.38, 5.06], [6.32, 5.07, 9.84], [3.74, 9.52, 2.2], [4.22, 3.42, 0.48], [7.5, 4.92, 7.4], [2.31, 7.41, 3.07], [8.77, 5.27, 4.0], [3.28, 2.07, 5.96], [6.13, 7.31, 5.82], [8.96, 2.64, 8.38], [10.09, 10.42, 3.91], [1.73, 3.74, 10.22], [0.74, 1.46, 9.04], [8.49, 7.22, 8.76], [7.45, 3.39, 1.64]], "Ti": [[5.8, 4.41, 1.09], [2.44, 5.73, 4.1], [4.08, 2.8, 4.07], [4.76, 9.43, 0.55], [9.82, 7.17, 4.7], [1.19, 3.2, 2.92], [7.07, 6.77, 7.42], [9.0, 1.43, 4.6], [4.08, 8.2, 3.55], [4.96, 6.54, 9.62], [2.43, 0.48, 2.08], [0.76, 10.31, 5.55], [6.26, 9.73, 8.13], [6.91, 9.03, 5.08], [9.81, 6.58, 9.89], [2.25, 0.5, 8.87], [9.27, 0.86, 8.95], [4.2, 7.05, 6.38], [2.25, 7.64, 9.09], [3.62, 0.31, 5.69], [9.62, 8.2, 7.49], [0.44, 3.43, 8.99], [9.85, 0.25, 2.06], [4.71, 1.81, 10.21], [2.76, 5.0, 0.53], [7.45, 1.46, 1.18], [7.29, 3.56, 8.58], [6.29, 1.88, 5.79], [8.71, 4.69, 2.17], [0.88, 7.82, 1.66]]}}, "density": {"method": "The volume that VASP's r²SCAN+rVV10 gave after the learned potential's quench.", "known_error": "It was 4% from the measured density (root mean square) in 45 oxide glasses and dense films.", "g_per_cm3": 4.8}, "thermal_conductivity": {"method": "Calculated by the harmonic theory of Allen and Feldman, in r²SCAN+rVV10 without spin, by our plane-wave PAW DFT code. That relaxed the cell's atoms again at its volume, to 0.003 eV/Å, and found its force constants by perturbation theory, at 500 eV and Γ. They were interpolated to 4×4×4 wavevectors, with the long-ranged forces of the Born charges. A mode's diffusivity sums its couplings to the others by the heat flux, and we gave that sum's delta function a Gaussian's standard deviation of 1.2 meV, which is four spacings of the lower half of the modes. The modes have Bose–Einstein statistics, and the structure is frozen at every temperature. Anharmonicity, the long free paths of sound waves, any electrons' heat and a film's interfaces are left out.", "known_error": "It usually reads low, and it failed its check on films. For about 55 bulk oxide glasses at room temperature, it gave a median 0.8 of the measured value, and 0.65 to 1.1 for eight in ten. About a quarter of those were measured as diffusivities, which we multiplied by our own heat capacities. For 19 oxide and nitride films the median was 0.8 too, but that range was 0.5 to 1.6, and it predicted the changes between one laboratory's films no better than assuming none. In–Zn and In–Ga–Zn oxides read 0.45 to 0.75, and no oxide of Hf or Zr could be checked. Other temperatures are nearly unchecked, and the cold values can be much lower still, as Si₃N₄'s was at 100 K.", "cautions": ["Some of these results are doubtful; see the notes after them."], "at_300_k_w_per_m_k": 1.14, "along_x_y_and_z_at_300_k_w_per_m_k": [1.21, 1.15, 1.08], "by_temperature_w_per_m_k": {"100 K": 0.49, "150 K": 0.739, "200 K": 0.923, "250 K": 1.05, "300 K": 1.14, "400 K": 1.26, "500 K": 1.32, "600 K": 1.36}, "notes_on_the_results": {"cautions": ["In this cell, some interpolated modes away from Γ are imaginary, and are left out."]}}, "dielectric_response": {"method": "Perturbation theory in r²SCAN+rVV10 by our DFT code, on a shifted 2×2×2 mesh, with the ions' part from the harmonic modes at Γ. One soft mode can dominate that part in a cell.", "known_error": "These weren't themselves checked against measurements. In 356 oxide cells both constants were a median 2% above those of a method in VASP, whose static constant erred by about 25% against measured oxides. That one was 1.6 to 1.8 times too high for five of nine films with much La or Zr, and only 0.4 to 0.6 of the four highest measured constants, those of Nb₂O₅, SrTa₂O₆, LaLuO₃ and a bismuth borate.", "electronic_dielectric_constant": 5.91, "static_dielectric_constant": 41.0, "mean_born_charges_e": {"Bi": 4.98, "O": -2.75, "Ti": 5.39}}, "run_times": ["r²SCAN+rVV10 relaxation, perturbation theory with a field and Allen–Feldman sums in our DFT code (100 atoms): 537 s on 16 vCPUs (AMD EPYC)."]}